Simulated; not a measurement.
{"formula": "Tl2CaCdF6", "space_group": "P4/mmm", "property": "spin–orbit splittings at the band edges", "method": {"name": "r²SCAN with spin–orbit coupling", "program": "dft", "known_error": "In our tests on 11 semiconductors with no atom heavier than tellurium, r²SCAN's split-off energies were typically 5% under the measured ones (in Carrier and Wei, arXiv:cond-mat/0403409), while its gaps are usually too narrow, and its spin splittings have had only one test against measurement (Sakano et al., arXiv:1205.3005)."}, "notes": ["The bands, and so the gap, were made self-consistent with spin–orbit coupling, with no atom moved.", "The crystal has an inversion, which with time reversal keeps every level twofold, so no band's spins are split.", "The remaining notes are on the crystal's structure and ground state.", "Without spin–orbit coupling, the gap in r²SCAN of a halide of Tl or Pb is typically about 10% too narrow.", "With spin–orbit coupling a gap in r²SCAN is usually too narrow, so it needn't be nearer the real one than the gap without."], "values": {"r²SCAN_gap_without_the_coupling_eV": 4.37, "r²SCAN_gap_with_the_coupling_eV": 4.19, "valence_top_at": "M", "conduction_bottom_at": "Γ", "valence_spin_splitting_meV": 0, "valence_spin_splitting_coefficient_α_eV_Å": 0, "conduction_spin_splitting_meV": 0, "conduction_spin_splitting_coefficient_α_eV_Å": 0}, "structure": {"cell": {"a": 4.43, "c": 8.839}, "sites": [["Tl", "2g", 0, 0, 0.2555], ["Ca", "1c", 0.5, 0.5, 0], ["Cd", "1d", 0.5, 0.5, 0.5], ["F", "2e", 0, 0.5, 0.5], ["F", "2f", 0, 0.5, 0], ["F", "2h", 0.5, 0.5, 0.2519]], "relaxed_in": "r²SCAN", "starting_structure": "a calculated one from the Alexandria database"}, "ground_state": {"method": "r²SCAN", "program": "dft", "energy_above_hull_meV_per_atom": 25, "magnetic_order": "none"}, "notes_on_the_results": {"notes": ["Without the coupling, neither edge is a threefold level that lies clear of the other bands, so no split-off energy is given."]}, "run_times": {"this_property": ["r²SCAN+SOC single point with band energies (10 atoms, 75 k-points, with a search for the band edges over many further k-points): 13 s on 16 vCPUs (Intel Xeon)."]}}